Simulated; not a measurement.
{"formula": "Bi2GeS4", "space_group": "R-3m", "property": "core-level shift in X-ray photoemission", "of": {"line": "S 2p", "reference": "2H-TaS₂, in space group 194"}, "method": {"name": "r²SCAN without spin–orbit coupling, with a core electron taken out of one atom in a supercell of 112 atoms, and the valence electrons relaxed (ΔSCF). Our own script subtracts the reference crystal's result", "program": "VASP 6.6.1, with our DFT code and pydefect 0.10.1 for a charged supercell's images", "known_error": "In our tests on 31 lines of mostly covalent crystals with a gap and no oxygen or halogen, it missed the measured shifts by 0.3 eV on average, usually too high, and by about 0.9 in diamond, AlN and ZnS, while in ionic oxides most shifts were about 1 eV too high."}, "notes": ["The hole leaves the supercell charged. The screening part includes a correction of +0.11 eV for its periodic images, with the electrons' permittivity of 9.8 to 16.5 that our DFT code gives in r²SCAN.", "Counted from the valence band's top, as the known error's measurements of such crystals are too, a shift tells as much of that top as of the atom's charge. Counted from the Fermi level, as most spectra are, the line would lie higher by up to that top's real distance from the conduction band. The top is r²SCAN's, whose error differs between kinds of state, so a small shift between two crystals with unlike tops may be the functional's.", "The sites of S are numbered as the structure lists them, and a value without a site is the mean over its atoms.", "A positive shift is a higher binding energy than the reference's. The initial-state part is from the level's depth in the ground state, and the screening part is positive where the hole is screened less well than in the reference. Satellites, vibrations and surfaces are left out.", "The level's depth is from the crystal's own cell, and the screening part from two runs of the supercell with the same settings, with the hole and without. There the hole's atom is a species of its own, and the others may have softer PAW files.", "The reference was calculated at its measured structure.", "The remaining notes are on the crystal's structure and ground state.", "The ground state's two gaps alone don't show whether spin–orbit coupling has inverted the bands.", "Without spin–orbit coupling, the gap in r²SCAN+rVV10 of a compound of Pb, Bi or Po can be far wider than the real one, as it is in PbTe and Bi₂Te₃.", "With spin–orbit coupling a gap in r²SCAN+rVV10 is usually too narrow, unless the bands are inverted, so it needn't be nearer the real one than the gap without."], "caution": "The crystal's structure or ground state is in some doubt; see the notes after the results.", "structure": {"cell": {"a": 3.959, "c": 37.547}, "sites": [["Bi", "6c", 0, 0, 0.4238], ["Ge", "3a", 0, 0, 0], ["S", "6c", 0, 0, 0.1294], ["S", "6c", 0, 0, 0.2936]], "relaxed_in": "r²SCAN+rVV10", "starting_structure": "a calculated one, made by putting other elements into a structure from the Materials Project or the Crystallography Open Database and relaxing it with the learned potential PET-OMat"}, "values": {"binding_energy_from_the_valence_band_top_eV": 160.72, "binding_energy_shift_eV": -0.09, "initial_state_part_eV": 0.06, "screening_part_eV": -0.14, "binding_energy_from_the_valence_band_top_by_site_eV": {"S1": 160.69, "S2": 160.76}, "binding_energy_shift_by_site_eV": {"S1": -0.12, "S2": -0.05}, "initial_state_part_by_site_eV": {"S1": 0.04, "S2": 0.07}, "screening_part_by_site_eV": {"S1": -0.16, "S2": -0.12}, "counted_from": "the valence band's top", "reference_counted_from": "the Fermi level"}, "ground_state": {"method": "r²SCAN+rVV10", "program": "our DFT code", "energy_above_hull_meV_per_atom": 68, "magnetic_order": "none"}, "notes_on_the_results": {"notes": ["The remaining notes are on the crystal's structure and ground state.", "Another structure of this formula, one built by analogy with a form of PbBi₂S₄, in space group Pnma, lies 9 meV per atom below the crystal."]}, "run_times": {"this_property": ["Our DFT code, r²SCAN DFPT permittivity and Born charges with their ground state (7 atoms, 196 k-points, 1,323-point k-mesh for the density and further k-points of its own for the field's response): 32 s on 16 vCPUs (AMD EPYC).", "pydefect, image-charge correction: 1 s on 4 vCPUs (Intel Xeon).", "Its runs, timed or not, include those on its reference."]}}